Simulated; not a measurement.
{"formula": "Li2Ni(CO3)2", "space_group": "P2_1/c", "property": "Bader charges", "method": {"name": "r²SCAN+U (U = 2.4 eV on Ni), with Bader's analysis of the density", "program": "our DFT code", "known_error": "In our tests on over 100 crystals, our DFT code's and VASP's mean charges of an element differed by 0.01 e in the median, and by about 0.3 e at most, in perchlorates, where our DFT code's match a calculation with all the electrons."}, "notes": ["A Bader charge is not an oxidation state: in a salt it's usually smaller, and in an alloy it also counts how the atoms share the space.", "Our own script averages the atoms' charges, and gives any maximum of the density on a bond between two like atoms of a non-metal or metalloid to those atoms.", "The remaining notes are on the crystal's structure and ground state.", "In our tests on oxides of divalent Mn or Ni, the gap in r²SCAN with a U was mostly too narrow, by up to 1.8 eV.", "r²SCAN+U can choose the wrong magnetic order, or give one to a crystal that really has none."], "caution": "The crystal's structure or ground state is in some doubt; see the notes after the results.", "values": {"mean_charges_e": {"Li": 0.92, "Ni": 1.35, "C": 2.36, "O": -1.32}, "mean_basin_volumes_Å3": {"Li": 3.3, "Ni": 9.6, "C": 2.8, "O": 14.7}}, "structure": {"cell": {"a": 5.044, "b": 7.728, "c": 6.125, "beta": 112.79}, "sites": [["Li", "4e", 0.3563, 0.0524, 0.662], ["Ni", "2a", 0, 0, 0], ["C", "4e", 0.1531, 0.7377, 0.8674], ["O", "4e", 0.088, 0.2452, 0.6073], ["O", "4e", 0.256, 0.5911, 0.8363], ["O", "4e", 0.2904, 0.6199, 0.3835]], "relaxed_in": "r²SCAN+U (U = 2.4 eV on Ni)", "starting_structure": "a calculated one from the Materials Project"}, "ground_state": {"method": "r²SCAN+U", "program": "our DFT code", "energy_above_hull_meV_per_atom": 55, "magnetic_order": "ferromagnetic", "kind_of_order_is_decided_in_this_method": false}, "notes_on_the_results": {"notes": ["The remaining notes are on the crystal's structure and ground state.", "The crystal's relaxation began in space group P1 with 22 atoms in the primitive cell, and ended within 0.03 Å of the higher symmetry of space group P2_1/c.", "The magnetic order is undecided, since the lowest states are too close to rank with confidence."]}, "run_times": {"this_property": ["Our DFT code, r²SCAN+U single point with Bader charges (22 atoms, 192 k-points, spin-polarised): 98 s on 16 vCPUs (Intel Xeon)."]}}